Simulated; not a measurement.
{"formula": "AlWO4", "space_group": "C2/m", "property": "pair of antisites", "of": {"defect": "Al and W on each other's sites", "charge": 0}, "method": {"name": "r²SCAN+U (U = 3 eV on W) supercell, relaxed in a fixed cell", "program": "dft", "known_error": "It wasn't checked against measurement; in our tests larger cells changed it by up to 0.52 eV, and may change it by more where the two atoms aren't neighbours or leave their sites."}, "notes": ["Two nearby atoms of unlike elements, from among Al and W, were exchanged in a supercell of 96 atoms that repeats every 10.8 Å, and all atoms were relaxed in the fixed cell.", "Only the neutral defect was calculated, though in a crystal with a gap a charged one may cost less.", "The values leave out spin–orbit coupling.", "The remaining notes are on the crystal's structure and ground state.", "In our tests on oxides, the gap in r²SCAN with a U missed measured ones by 0.5 eV on average, and was about as often too wide as too narrow."], "caution": "Some of these results are doubtful; see the notes after them.", "structure": {"cell": {"a": 9.114, "b": 5.726, "c": 4.563, "beta": 92.34}, "sites": [["Al", "4i", 0.2393, 0, 0.5107], ["W", "4g", 0, 0.272, 0], ["O", "4i", 0.0972, 0, 0.8008], ["O", "4i", 0.3849, 0, 0.2219], ["O", "8j", 0.1506, 0.2544, 0.3028]], "relaxed_in": "r²SCAN+U (U = 3 eV on W)", "starting_structure": "a measured one from the Crystallography Open Database"}, "values": {"energy_to_exchange_two_nearby_atoms_eV": 1.44}, "ground_state": {"method": "r²SCAN+U", "program": "dft", "energy_above_hull_meV_per_atom": 0, "magnetic_order": "none"}, "notes_on_the_results": {"notes": ["The cheapest pair is Al–W (3.45 Å), whose exchange takes 1.44 eV.", "The mean distance to the atoms that were nearest to each site goes from 1.90 to 2.00 Å with W on Al's site (6 O) and from 1.97 to 1.93 Å with Al on W's site (6 O, which end at 1.83 to 2.03 Å).", "The exchanged atoms' moments: W +0.8 μB, against +0.0 on its own site. Each is counted in a sphere whose size follows the atom's shortest bond, so part of a change can come from that. It has a moment of 2.00 μB. The crystal's gap in r²SCAN+U is 2.08 eV, and the swap leaves 1.0 electrons in it, about 0.4 eV above the valence band, and 1.0 electrons in it, about 0.8 eV above the valence band.", "With a U, electrons can settle in several states. Those beside the swap weren't fully searched, and no start moved an electron between atoms, so a lower state may have been missed.", "A learned potential (PET-OMat) gave DFT its first guesses, and found no other low minimum by pushing the atoms around this pair, leaving aside any in which it goes back. Also relaxed: Al–W (3.49 Å), 0.10 eV higher; Al–W (3.54 Å), 0.99 eV higher; Al–W (3.64 Å), 1.08 eV higher."]}, "run_times": {"this_property": ["The learned potential PET-OMat, relaxations of a supercell with an antisite pair (96 atoms, 4 defect positions): 64 s on 16 vCPUs (Intel Xeon).", "r²SCAN+U relaxation in a fixed cell, 7 runs (96 atoms, 9 k-points): from 45 s (6 steps) to 7.8 min (spin-polarised, 16 steps) on 16 vCPUs (AMD EPYC), summing to 16 min.", "r²SCAN+U single point, 6 runs (96 atoms, spin-polarised): from 64 s (9 k-points) to 2.0 min (16 k-points) on 16 vCPUs (AMD EPYC), summing to 9.8 min.", "r²SCAN+U single point, 2 runs (12 atoms): 7 s (72 k-points) and 8 s (128 k-points) on 4 vCPUs (AMD EPYC).", "Together these used 7.3 vCPU-hours.", "Its runs, timed or not, include those on the perfect crystal."]}}